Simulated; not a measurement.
{"formula": "AgCuIrF6", "space_group": "P4_2nm", "property": "magnetocrystalline anisotropy and orbital moments", "method": {"name": "r²SCAN with spin–orbit coupling, by second variation with a local stand-in for r²SCAN's exchange–correlation kernel in the spins' response", "program": "dft", "known_error": "On 20 ferromagnetic metals in our tests, given their measured structures and orders, it had the measured easy direction for 15 and the anisotropy constant within a factor of two for 10, but another order can reverse its sign."}, "notes": ["These values belong to the calculated collinear order, which may well not be the real one, and another order would have others.", "The finest k-mesh has 1,728 points, with 137 empty bands and a smearing of 0.1 eV.", "An element's sites are numbered as they come in the structure.", "The remaining notes are on the crystal's structure and ground state.", "Without a U, r²SCAN can turn an insulating oxide or halide with moments into a metal.", "r²SCAN can give a metal moments that are too large, or that the real one lacks, and can choose the wrong order."], "caution": "The crystal's structure or ground state is in some doubt; see the notes after the results.", "values": {"anisotropy_constant_MJ_per_m3": null}, "structure": {"cell": {"a": 4.901, "c": 10.076}, "sites": [["Ag", "2a", 0, 0, 0], ["Cu", "2a", 0, 0, 0.3268], ["Ir", "2a", 0, 0, 0.6703], ["F", "4c", 0.1741, 0.1741, 0.514], ["F", "4c", 0.2091, 0.2091, 0.8145], ["F", "4c", 0.2129, 0.2129, 0.1801]], "relaxed_in": "r²SCAN", "starting_structure": "a calculated one from the Alexandria database"}, "ground_state": {"method": "r²SCAN", "program": "dft", "energy_above_hull_meV_per_atom": 92, "magnetic_order": "ferromagnetic"}, "notes_on_the_results": {"notes": ["None of the figures below is given as a value, since it is an oxide or a halide that comes out as a metal, which is often false and then spoils the anisotropy.", "Spin–orbit coupling is added to the collinear state by second variation. In r²SCAN the spin moments within atomic spheres are Ag 0.07, Cu 0.55, Ir 0.13, F2 0.04 μB. The net spin moment gives μ₀M = 0.10 T.", "The spins come out lying in the plane at right angles to c. Along c they cost 9.46 meV per magnetic atom more, so K = −12.53 MJ/m³, to within about 3.21 from the k-points and their smearing.", "Orbital moments within atomic spheres, in second variation, with the spins along c and then along a, and positive where parallel to the atom's spin: Ag 0.007 and 0.011; Cu 0.014 and 0.009; Ir 0.036 and 0.165; F1 0.003 and 0.004; F2 0.004 and 0.005; F3 0.001 and 0.006 μB.", "The remaining notes are on the crystal's structure and ground state.", "Spin–orbit coupling takes the ground state's density of states at the Fermi level from 0.40 to 0.62 per eV per atom. So large a change may come from a sharp peak, and is then unreliable."]}, "run_times": {"this_property": ["r²SCAN single point with force-theorem magnetic anisotropy, 2 runs (18 atoms, 216 k-points, spin-polarised): 90 s and 4.3 min (1,728-point k-mesh for the non-self-consistent bands) on 16 vCPUs (AMD EPYC).", "pymatgen, Ewald sums of magnetic dipoles: 3 s on 4 vCPUs (AMD EPYC).", "Together these used 94 vCPU-minutes."]}}